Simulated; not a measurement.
{"formula": "FrAuS2", "space_group": "Cmcm", "property": "electric field gradients and quadrupole couplings", "method": {"name": "r²SCAN+rVV10", "program": "dft", "known_error": "These runs use's own PAW data, which differ from the ground state's."}, "notes": ["The gradients are for atoms at rest. Vzz is the tensor's principal value of largest size. A coupling is the size of eQVzz/h, for the isotope's tabulated quadrupole moment Q (Stone, IAEA, INDC(NDS)-0833, 2021).", "Spin–orbit coupling is left out, which can move the gradients at and beside Au. In our tests it moved some heavy elements' by next to nothing, and Bi's in Bi₂Se₃ by over half.", "We haven't compared a gradient at Fr with measurement, so the known error doesn't cover it.", "The remaining notes are on the crystal's structure and ground state.", "Nearly all the compounds of Fr from which the hull is built are copies of like elements' compounds, so a missing competing phase is likelier than usual.", "The gap in r²SCAN+rVV10 is typically 20 to 30% too narrow, by our tests."], "structure": {"cell": {"a": 6.309, "b": 13.796, "c": 7.014}, "sites": [["Fr", "4c", 0, 0.1636, 0.25], ["Au", "4c", 0, 0.4983, 0.25], ["S", "8f", 0, 0.3861, 0.5024]], "relaxed_in": "r²SCAN+rVV10", "starting_structure": "a guess, made by putting other elements into another crystal's structure, with its cell estimated from like compounds, by learned potentials and a fit to DFT's volumes"}, "values": {"sites": {"Fr": {"Vzz_1e21_V_per_m2": -15.8, "asymmetry": 0.51}, "Au": {"Vzz_1e21_V_per_m2": 23.0, "asymmetry": 0.51, "Vzz_axis": "along a", "isotope": "197Au", "quadrupole_coupling_size_MHz": 304, "highest_NQR_line_MHz": 158}, "S": {"Vzz_1e21_V_per_m2": -17.4, "asymmetry": 0.22, "isotope": "33S", "quadrupole_coupling_size_MHz": 29.2, "highest_NQR_line_MHz": 14.7}}}, "ground_state": {"method": "r²SCAN+rVV10", "program": "dft", "energy_above_hull_meV_per_atom": 39, "magnetic_order": "none"}, "notes_on_the_results": {"notes": ["By Löwdin's projections in the DFT code, Au's d orbitals hold 9.36 electrons, and dxy + dx²−y² − (dxz + dyz)/2 − dz² is −0.47, with z along the axis of Vzz. These counts move charge from anions to cations, so they compare only between sites with like neighbours, and to about 0.03 electron. A positive imbalance makes Vzz more positive, but uneven p orbitals, which aren't counted, often outweigh it.", "The gradient at Au is less sure than the known error says. Those of linear gold(I) were 11 to 38% too small, and those of square-planar gold(III) up to 1.9 mm/s off, most of all where the measured one is near zero."]}, "run_times": {"this_property": ["r²SCAN+rVV10 single point with electric field gradients (8 atoms, 144 k-points): 31 s on 4 vCPUs (Intel Xeon).", "r²SCAN+rVV10 single point (8 atoms, 144 k-points): 64 s on 4 vCPUs (Intel Xeon).", "Together these used 6.3 vCPU-minutes."]}}